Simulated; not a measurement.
{"formula": "Mg5FeRh6", "space_group": "Immm", "property": "Bader charges", "method": {"name": "r²SCAN, with Bader's analysis of the density", "program": "our DFT code", "known_error": "In our tests on over 100 crystals, our DFT code's and VASP's mean charges of an element differed by 0.01 e in the median, and by about 0.3 e at most, in perchlorates, where our DFT code's match a calculation with all the electrons."}, "notes": ["Sites are numbered by element in the order of the structure's list, and are given only where an element's atoms differ by 0.05 e or more.", "A Bader charge is not an oxidation state: in a salt it's usually smaller, and in an alloy it also counts how the atoms share the space.", "Our own script averages the atoms' charges, and gives any maximum of the density on a bond between two like atoms of a non-metal or metalloid to those atoms.", "Electrons between the atoms, as in an electride, count as an atom's unless the density has a maximum there.", "The remaining notes are on the crystal's structure and ground state.", "r²SCAN puts the magnetic metals Cr, Fe and Co too low in energy beside many of their compounds, so one that has been made can seem unstable, most of all where that element is among its competing phases.", "r²SCAN can give a metal moments that are too large, or that the real one lacks, and can choose the wrong order."], "structure": {"cell": {"a": 4.336, "b": 6.141, "c": 13.02}, "sites": [["Mg", "2a", 0, 0, 0], ["Mg", "4i", 0, 0, 0.3302], ["Mg", "4j", 0.5, 0, 0.166], ["Fe", "2d", 0.5, 0, 0.5], ["Rh", "4h", 0, 0.2381, 0.5], ["Rh", "8l", 0, 0.256, 0.1621]], "relaxed_in": "r²SCAN", "starting_structure": "a calculated one from the Alexandria database"}, "values": {"mean_charges_e": {"Mg": 1.59, "Fe": 0.64, "Rh": -1.43}, "charges_of_unlike_sites_e": {"Rh1": -1.28, "Rh2": -1.5}, "mean_basin_volumes_Å3": {"Mg": 5.1, "Fe": 11.0, "Rh": 22.8}}, "ground_state": {"method": "r²SCAN", "program": "our DFT code", "energy_above_hull_meV_per_atom": 4, "magnetic_order": "antiferromagnetic"}, "run_times": {"this_property": ["Our DFT code, r²SCAN single point with Bader charges (24 atoms, 288 k-points, spin-polarised): 1.7 min on 16 vCPUs (AMD EPYC)."]}}